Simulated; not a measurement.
{"material": "amorphous SiO₂/largely crystalline HfO₂ with an oxide layer of 75% Y and 25% Mo", "family": "dipole layers between amorphous silica and largely crystalline hafnia", "design": {"dopant": "Y", "codopant": "Mo", "share": 25}, "added_cations_1e14_per_cm2": {"Mo": 1.81, "Y": 5.44}, "method": "Learned potentials made this structure. NEP89 quenched the two films, and PET-MAD relaxed them, and then, with every mass set to 25 u, melted the middle of the stack at 5000 K, held it at 3200 K for 4.5 ps, cooled it to 1400 K in 9 ps and then to 100 K, and relaxed it. r²SCAN at 500 eV (PAW, Γ point, dipole correction) then relaxed it for up to 12 steps, towards 0.12 eV/Å. Atoms tagged 0 stayed where the potentials put them, and those tagged 2 moved as one body. The undoped stacks' and crystalline oxides' values were calculated beforehand in the DFT code, with the same PAW files. A threshold shift is the vacuum step of a blank, which is the same stack with a layer of HfO₂, less this stack's.", "check_against_measurements": "This method missed its check: for six elements, differences between mean shifts were 0.32 V off, where 0.25 was allowed and predicting no change gives 0.44. That supports a large change's direction, and not its size. The other quantities are unchecked. No measured shift was compared for Mo. Measured with Y alone, in other stacks: −0.14 V for 0.1 nm of its oxide, and −0.22 V for 0.7 nm (Zheng et al., IEEE Transactions on Electron Devices, 2022).", "limits": "There is no silicon channel, gate metal or fixed charge, and the layer was put at the interface by hand. The potentials have no explicit long-range electrostatics. PET-MAD's energies favour large dipoles more than r²SCAN's do, so it probably exaggerates differences between layers. The slab's free faces can set its gap. The melt's height is fixed by an assumed volume for each oxide, which the added thickness mostly repeats.", "note": "This is one small glass. Its step scatters from glass to glass by 0.6 to 1.2 V, depending on the layer, so only the mean of many is a prediction. A state's shares are as the DFT code divides it among the atoms, and another division would give other shares.", "zero_of_the_shifts": "The blank only adds HfO₂ to HfO₂, which should shift nothing, yet its vacuum step lies 0.26 ± 0.05 V from that of the stack with no layer, for an unknown cause. So the zero of these shifts is unsure by about that much, and those from the blank were mostly more negative than the measured ones.", "threshold_shift_of_all_cells_V": {"mean": -0.419, "standard_error": 0.08, "cells": 128, "mean_from_the_stack_with_no_layer": -0.154}, "r2SCAN": {"vacuum_step_hafnia_less_silica_eV": -0.392, "slab_gap_eV": 2.236, "highest_filled_state_shares": {"Si": 0.0, "O": 0.95, "Hf": 0.05, "Y": 0.0, "Mo": 0.0}, "lowest_empty_state_shares": {"Si": 0.0, "O": 0.36, "Hf": 0.04, "Y": 0.01, "Mo": 0.59}, "threshold_shift_V": -1.54, "largest_force_left_eV_per_angstrom": 1.234, "dopants": {"Mo": {"effective_coordination_number": 4.38, "oxygen_bond_angstrom": 1.839, "share_of_its_oxygens_on_Si": 0.1, "share_of_its_oxygens_on_Hf": 0.6}, "Y": {"effective_coordination_number": 5.49, "oxygen_bond_angstrom": 2.274, "share_of_its_oxygens_on_Si": 0.46, "share_of_its_oxygens_on_Hf": 0.54}}, "Si_O_Si_bridges": 42, "oxygens_on_one_Si": 11, "O_O_bonds": 0}, "structure_from_the_learned_potentials": {"cell_angstrom": [10.5, 10.5, 30.0], "elements": "Si O O O O Si Si O O O Si O Si O O Si Si O Si Si O O O O O O O Si O O Si O O O O O O O Si O Si Si O O Si O Si O O O O Si O O O O Si O O O Si O O Si O O Si O O Si Si Si O Hf Hf O O O O O O O O Hf O Hf O O O O O Hf O Hf O Hf O O O O O Hf Hf O O Hf Hf O O O O O Hf Hf O O O O Hf Hf O O O O Hf Hf O O O O Hf Hf O O Hf Hf O Hf Hf O O O Hf O O O Y O O O O O O Y Y Y O O O O Y O O Y Mo Mo O", "tags": "00000101101101110010101010110010110000110110010101101101111000011010010022122212111111222121212112212111221211122211112212211211122222211221221111111111111111111111111", "positions_angstrom": [[2.89, 8.423, 5.999], [7.888, 6.806, 6.347], [8.286, 2.009, 7.325], [9.665, 8.575, 5.851], [4.387, 8.602, 5.423], [9.344, 3.163, 11.848], [6.776, 9.222, 8.88], [4.088, 3.189, 10.129], [0.482, 5.741, 12.928], [8.072, 8.752, 8.016], [0.324, 8.874, 17.061], [9.612, 6.724, 10.901], [1.938, 3.24, 7.066], [7.385, 0.181, 9.409], [5.912, 4.997, 13.175], [8.849, 5.504, 10.129], [1.843, 8.073, 8.54], [3.144, 2.26, 6.586], [7.316, 5.049, 12.493], [1.388, 6.0, 6.54], [6.369, 2.151, 10.719], [4.971, 0.527, 5.833], [1.313, 7.681, 16.628], [1.742, 9.541, 5.641], [9.608, 4.104, 10.554], [8.966, 5.626, 8.535], [7.391, 5.372, 10.871], [9.758, 6.714, 12.532], [0.643, 9.047, 7.999], [0.4, 2.81, 6.762], [0.246, 1.04, 10.329], [2.182, 4.626, 6.303], [4.44, 9.269, 11.429], [8.381, 6.098, 13.2], [7.006, 9.18, 5.588], [5.868, 2.868, 6.278], [1.496, 6.551, 8.072], [10.315, 5.756, 6.243], [3.108, 8.267, 11.547], [6.495, 8.387, 10.227], [8.16, 8.385, 6.422], [7.424, 0.938, 10.818], [0.214, 3.126, 12.727], [10.125, 0.452, 6.371], [8.85, 5.644, 6.912], [1.611, 1.874, 10.615], [0.329, 9.528, 6.461], [2.279, 8.225, 10.086], [4.987, 1.571, 8.337], [9.023, 1.656, 11.128], [2.204, 8.882, 12.714], [9.874, 1.693, 7.343], [0.186, 10.218, 11.135], [6.951, 10.382, 11.938], [2.157, 7.042, 5.563], [3.619, 6.816, 12.004], [6.01, 8.987, 11.717], [1.985, 4.359, 11.185], [9.831, 8.152, 13.234], [5.635, 9.435, 7.753], [4.702, 1.822, 6.745], [6.578, 3.609, 8.639], [3.113, 8.473, 7.616], [1.354, 4.384, 12.69], [1.938, 5.018, 16.96], [1.97, 3.516, 8.65], [2.455, 3.234, 10.148], [10.328, 1.296, 8.827], [8.047, 4.34, 6.448], [5.479, 2.666, 9.458], [7.188, 3.207, 7.169], [5.518, 9.542, 6.14], [3.436, 2.103, 22.749], [10.436, 0.633, 24.142], [1.891, 6.74, 18.346], [6.932, 2.102, 22.754], [5.181, 4.59, 24.519], [5.187, 7.031, 24.57], [5.174, 8.647, 20.857], [5.188, 9.84, 24.515], [5.038, 8.084, 17.007], [8.361, 5.636, 16.656], [8.744, 8.735, 20.781], [3.298, 9.817, 20.376], [0.174, 8.583, 18.705], [0.034, 4.747, 20.366], [10.433, 4.63, 22.562], [10.43, 7.354, 22.757], [10.441, 9.882, 22.558], [7.004, 0.97, 18.943], [1.688, 9.837, 24.513], [5.154, 7.388, 19.157], [3.433, 4.631, 22.563], [3.388, 4.662, 20.469], [10.434, 2.105, 22.756], [6.932, 4.959, 20.527], [1.591, 8.894, 21.021], [3.434, 7.352, 22.759], [8.682, 4.59, 24.517], [5.146, 5.978, 20.675], [6.938, 7.35, 22.751], [1.216, 1.486, 17.793], [6.836, 4.415, 17.189], [1.775, 5.964, 20.28], [1.688, 1.778, 24.565], [3.437, 0.632, 24.14], [5.27, 2.095, 19.207], [8.68, 7.034, 24.577], [6.605, 5.947, 18.56], [4.473, 0.37, 17.917], [8.763, 3.47, 20.933], [3.44, 9.876, 22.558], [6.934, 5.884, 24.146], [8.682, 3.22, 23.044], [5.162, 3.39, 20.877], [3.263, 8.243, 19.046], [0.149, 2.292, 16.285], [8.774, 0.732, 20.754], [6.933, 0.635, 24.145], [8.684, 8.47, 23.042], [4.964, 0.604, 20.508], [1.682, 4.586, 24.518], [8.688, 9.843, 24.51], [3.742, 5.686, 18.52], [8.659, 2.168, 19.362], [1.683, 8.468, 23.041], [10.493, 5.859, 18.504], [9.858, 0.712, 18.448], [1.812, 0.508, 19.556], [5.182, 1.783, 24.572], [5.183, 3.222, 23.044], [5.187, 8.468, 23.043], [1.678, 7.029, 24.571], [6.935, 9.88, 22.561], [10.429, 5.882, 24.147], [6.958, 9.98, 20.412], [1.678, 3.556, 20.983], [1.685, 3.22, 23.042], [3.431, 5.882, 24.149], [8.672, 5.922, 20.344], [8.682, 1.783, 24.571], [6.935, 4.628, 22.563], [10.394, 9.916, 20.352], [3.389, 3.208, 18.938], [9.176, 0.049, 14.327], [4.686, 4.982, 16.025], [4.097, 5.82, 13.767], [2.752, 2.56, 16.587], [9.271, 8.763, 16.54], [6.982, 3.515, 19.104], [4.073, 10.013, 15.253], [2.51, 4.352, 13.77], [10.465, 3.248, 18.846], [8.008, 8.75, 14.458], [8.612, 7.222, 18.511], [10.162, 4.354, 16.834], [5.28, 3.026, 17.316], [6.84, 8.598, 18.934], [8.218, 2.943, 17.003], [0.979, 10.31, 16.653], [0.54, 9.966, 13.228], [6.815, 10.158, 15.965], [6.378, 8.181, 13.046], [8.92, 0.877, 16.285], [5.108, 9.821, 16.578], [3.541, 4.045, 17.122], [8.061, 3.573, 12.701]]}, "structure_after_r2SCAN": {"cell_angstrom": [10.5, 10.5, 30.0], "elements": "Si O O O O Si Si O O O Si O Si O O Si Si O Si Si O O O O O O O Si O O Si O O O O O O O Si O Si Si O O Si O Si O O O O Si O O O O Si O O O Si O O Si O O Si O O Si Si Si O Hf Hf O O O O O O O O Hf O Hf O O O O O Hf O Hf O Hf O O O O O Hf Hf O O Hf Hf O O O O O Hf Hf O O O O Hf Hf O O O O Hf Hf O O O O Hf Hf O O Hf Hf O Hf Hf O O O Hf O O O Y O O O O O O Y Y Y O O O O Y O O Y Mo Mo O", "tags": "00000101101101110010101010110010110000110110010101101101111000011010010022122212111111222121212112212111221211122211112212211211122222211221221111111111111111111111111", "positions_angstrom": [[2.89, 8.423, 5.999], [7.888, 6.806, 6.347], [8.286, 2.009, 7.325], [9.665, 8.575, 5.851], [4.387, 8.602, 5.423], [9.224, 2.993, 11.848], [6.776, 9.222, 8.88], [4.19, 3.48, 10.008], [0.255, 5.549, 12.926], [8.072, 8.752, 8.016], [-0.38, 8.776, 16.28], [9.606, 6.503, 10.832], [1.938, 3.24, 7.066], [7.34, 0.124, 9.506], [5.844, 4.9, 13.193], [8.784, 5.314, 10.1], [1.843, 8.073, 8.54], [3.144, 2.26, 6.586], [7.245, 5.041, 12.491], [1.388, 6.0, 6.54], [6.117, 2.003, 10.76], [4.971, 0.527, 5.833], [0.545, 7.581, 15.714], [1.742, 9.541, 5.641], [9.441, 3.858, 10.469], [8.966, 5.626, 8.535], [7.325, 5.24, 10.852], [9.701, 6.653, 12.446], [0.643, 9.047, 7.999], [0.4, 2.81, 6.762], [0.714, 0.952, 10.121], [2.182, 4.626, 6.303], [4.126, 9.277, 11.188], [8.214, 6.268, 13.055], [7.006, 9.18, 5.588], [5.868, 2.868, 6.278], [1.496, 6.551, 8.072], [10.315, 5.756, 6.243], [2.925, 8.136, 11.41], [6.332, 8.297, 10.118], [8.16, 8.385, 6.422], [7.225, 0.837, 10.949], [0.205, 2.955, 12.563], [10.125, 0.452, 6.371], [8.85, 5.644, 6.912], [2.092, 1.729, 10.351], [0.329, 9.528, 6.461], [2.009, 8.284, 10.073], [4.987, 1.571, 8.337], [8.605, 1.571, 11.411], [2.075, 8.454, 12.695], [9.874, 1.693, 7.343], [0.358, 10.43, 11.174], [6.628, 10.156, 11.927], [2.157, 7.042, 5.563], [3.585, 6.725, 11.592], [5.635, 8.852, 11.517], [1.934, 4.264, 11.169], [9.792, 8.134, 12.963], [5.635, 9.435, 7.753], [4.702, 1.822, 6.745], [6.578, 3.609, 8.639], [3.113, 8.473, 7.616], [1.241, 4.278, 12.641], [1.101, 4.762, 16.076], [1.97, 3.516, 8.65], [2.597, 3.296, 10.092], [10.328, 1.296, 8.827], [8.047, 4.34, 6.448], [5.481, 2.683, 9.442], [7.188, 3.207, 7.169], [5.518, 9.542, 6.14], [2.551, 1.9, 21.734], [9.551, 0.43, 23.128], [1.069, 6.524, 17.389], [6.047, 1.899, 21.739], [4.296, 4.387, 23.504], [4.302, 6.828, 23.555], [4.311, 8.441, 19.856], [4.303, 9.636, 23.5], [4.241, 7.938, 15.691], [7.514, 5.54, 15.785], [7.879, 8.559, 19.69], [2.45, 9.59, 19.395], [-0.539, 8.405, 17.866], [-0.834, 4.617, 19.391], [9.548, 4.428, 21.547], [9.545, 7.151, 21.742], [9.556, 9.679, 21.543], [6.161, 0.813, 17.925], [0.804, 9.634, 23.498], [4.292, 7.158, 18.183], [2.548, 4.428, 21.549], [2.497, 4.401, 19.424], [9.549, 1.902, 21.741], [6.061, 4.776, 19.523], [0.74, 8.699, 20.028], [2.549, 7.149, 21.745], [7.797, 4.387, 23.503], [4.272, 5.79, 19.705], [6.053, 7.147, 21.736], [0.543, 1.62, 17.082], [6.021, 4.322, 16.208], [0.925, 5.775, 19.315], [0.803, 1.575, 23.551], [2.552, 0.429, 23.126], [4.407, 1.89, 18.146], [7.795, 6.832, 23.562], [5.784, 5.808, 17.644], [3.729, 0.129, 16.882], [7.872, 3.308, 19.937], [2.555, 9.674, 21.544], [6.049, 5.681, 23.131], [7.797, 3.017, 22.03], [4.214, 3.176, 19.803], [2.447, 8.055, 17.994], [-0.516, 2.186, 15.479], [7.854, 0.563, 19.783], [6.048, 0.432, 23.13], [7.799, 8.267, 22.027], [4.119, 0.398, 19.464], [0.797, 4.384, 23.503], [7.803, 9.64, 23.495], [2.904, 5.457, 17.563], [7.795, 2.017, 18.402], [0.798, 8.265, 22.027], [9.639, 5.729, 17.537], [9.148, 0.611, 17.609], [1.031, 0.361, 18.664], [4.297, 1.58, 23.557], [4.298, 3.019, 22.029], [4.302, 8.265, 22.028], [0.793, 6.826, 23.557], [6.05, 9.677, 21.546], [9.544, 5.68, 23.133], [6.065, 9.811, 19.379], [0.801, 3.345, 19.965], [0.8, 3.017, 22.027], [2.546, 5.679, 23.134], [7.813, 5.749, 19.399], [7.797, 1.58, 23.556], [6.05, 4.425, 21.548], [9.552, 9.788, 19.395], [2.305, 2.911, 17.777], [8.964, -0.074, 13.718], [4.186, 5.036, 15.382], [4.179, 6.276, 13.559], [2.042, 2.321, 15.392], [8.534, 8.682, 15.838], [6.09, 3.334, 18.107], [3.38, 10.118, 14.212], [2.44, 4.404, 13.703], [9.64, 3.12, 17.917], [7.748, 8.665, 13.778], [7.779, 7.103, 17.628], [9.285, 4.234, 15.858], [4.369, 2.865, 16.317], [5.907, 8.454, 17.877], [7.436, 2.813, 16.063], [0.337, 10.189, 15.878], [0.585, 9.845, 13.365], [6.144, 10.108, 15.016], [5.827, 7.921, 12.802], [8.255, 0.814, 15.486], [4.42, 9.718, 15.492], [2.732, 3.853, 15.882], [8.18, 3.704, 12.84]]}, "run_times": ["melt and quench of 2 cells with the learned potential PET-MAD, 64 runs (167 atoms): 3,238 to 5,527 s each on 4 vCPUs (AMD EPYC, Intel Xeon).", "r²SCAN relaxation, 128 runs (167 atoms): 131 to 953 s each on 16 vCPUs (AMD EPYC, Intel Xeon).", "HSE06 single point, 4 runs (167 atoms): 482 to 805 s each on 16 vCPUs (AMD EPYC, Intel Xeon)."]}